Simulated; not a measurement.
{"formula": "Ga2Se2S", "space_group": "Cc", "property": "spin–orbit splittings at the band edges", "method": {"name": "r²SCAN with spin–orbit coupling", "program": "dft", "known_error": "In our tests on 11 semiconductors with no atom heavier than tellurium, r²SCAN's split-off energies were typically 5% under the measured ones (in Carrier and Wei, arXiv:cond-mat/0403409), while its gaps are usually too narrow, and its spin splittings have had only one test against measurement (Sakano et al., arXiv:1205.3005)."}, "notes": ["The bands, and so the gap, were made self-consistent with spin–orbit coupling, with no atom moved.", "Coordinates of k are in the reciprocal axes of the conventional cell.", "The remaining notes are on the crystal's structure and ground state.", "The gap in r²SCAN is typically 20 to 30% too narrow, by our tests."], "structure": {"cell": {"a": 11.625, "b": 6.636, "c": 7.375, "beta": 120.89}, "sites": [["Ga", "4a", 0, 0.0615, 0], ["Ga", "4a", 0.1574, 0.3972, 0.4925], ["Se", "4a", 0.0217, 0.4161, 0.1071], ["Se", "4a", 0.3595, 0.3997, 0.1147], ["S", "4a", 0.1965, 0.0894, 0.6265]], "relaxed_in": "r²SCAN", "starting_structure": "a calculated one from the Open Quantum Materials Database"}, "values": {"r²SCAN_gap_without_the_coupling_eV": 2.04, "r²SCAN_gap_with_the_coupling_eV": 2.02, "valence_top_at": "near k = (0, 0.06, 0)", "conduction_bottom_at": "Γ", "valence_spin_splitting_meV": 9, "valence_spin_splitting_coefficient_α_eV_Å": 0.2, "conduction_spin_splitting_meV": 0, "conduction_spin_splitting_coefficient_α_eV_Å": 0.16}, "ground_state": {"method": "r²SCAN", "program": "dft", "energy_above_hull_meV_per_atom": 4, "magnetic_order": "none"}, "notes_on_the_results": {"notes": ["Without the coupling, neither edge is a threefold level that lies clear of the other bands, so no split-off energy is given.", "Spins at the valence edge: the band's two branches lie 9.4 meV apart. The edge lies 0.053 Å⁻¹ from Γ, where time reversal makes them meet, and 1.1 meV higher than the band there. Near Γ they part by 2αk, with a linear coefficient α of 0.20 eV Å roughly along [0 0 1], 0.11 along [0 1 0], and next to nothing at right angles to both. The edge's offset is partly in a direction with less splitting, and parts the levels only as 0.028 Å⁻¹ would at the largest α. The spins mix Rashba's pattern with Dresselhaus's. Their component along any one axis makes up at most 76% of their squared length, with each direction of k weighted by its splitting squared. Rashba's pattern makes up 47% of the spins' squared length, with the same weights.", "Spins at the conduction edge: the band's two branches lie within 1 meV of each other. Near Γ they part by 2αk, with a linear coefficient α of 0.16 eV Å roughly across [3 0 2] and next to nothing along it. The spins circle round the point at right angles to k, in Rashba's pattern. Their component along any one axis makes up at most 54% of their squared length, with each direction of k weighted by its splitting squared. Rashba's pattern makes up 97% of the spins' squared length, with the same weights."]}, "run_times": {"this_property": ["r²SCAN+SOC single point with band energies (10 atoms, 36 k-points, with a search for the band edges over many further k-points): 45 s on 16 vCPUs (AMD EPYC)."]}}